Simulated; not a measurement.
{"formula": "TiRhAs", "space_group": "F-43m", "property": "relaxed structure and formation energy", "method": {"name": "r²SCAN", "program": "dft", "known_error": "On compounds other than oxides and halides in our tests, it missed measured formation enthalpies by 0.06 eV per atom and volumes by 1.6% on average. Its competing phases and elements may have used any of our builds. Put on one zero, their energies agreed within 0.13 meV per atom in nine of ten, but about one magnetic run in fifty ended in another state."}, "notes": ["A learned potential took the relaxation's first steps, and DFT finished it. No distortion of lower symmetry was looked for, except any that an order of spins or orbitals brings, so the crystal may be unstable against one.", "The hull is built from a list of measured and predicted phases of these elements, in the same method. Most of those were relaxed by a learned potential and then loosely by DFT, which in a few left the potential's cell as it was.", "In our tests the cohesive energies of 22 transition metals missed by 0.4 eV per atom on average, and a compound carries its elements' errors in proportion.", "The formation energy is relative to ω-Ti (lower in r²SCAN than its usual form), fcc Rh and black As (not its usual form)."], "structure": {"cell": {"a": 5.856}, "sites": [["Ti", "4a", 0, 0, 0], ["Rh", "4c", 0.25, 0.25, 0.25], ["As", "4b", 0.5, 0.5, 0.5]], "relaxed_in": "r²SCAN", "before_relaxation": {"source": "a calculated one from the Open Quantum Materials Database", "space_group": "F-43m", "cell": {"a": 5.878}, "sites": [["Ti", "4a", 0, 0, 0], ["Rh", "4c", 0.25, 0.25, 0.25], ["As", "4b", 0.5, 0.5, 0.5]]}}, "values": {"formation_energy_eV_per_atom": -1.013, "energy_above_hull_meV_per_atom": 0, "cohesive_energy_eV_per_atom": 5.34, "band_gap_eV": 1.04, "gap_is_direct": false, "least_direct_gap_eV": 2.03, "density_g_per_cm3": 7.47, "volume_Å3_per_atom": 16.73, "magnetic_order": "none", "dimensions_of_bonding": 3, "is_polar": false, "nearest_neighbours_Å": {"Rh–As": 2.54, "Ti–Rh": 2.54}, "neighbours": {"Ti": "4 Rh at 2.54 Å and 6 As at 2.93 Å", "Rh": "4 As at 2.54 Å and 4 Ti at 2.54 Å [RhAs₄ tetrahedron]", "As": "4 Rh at 2.54 Å and 6 Ti at 2.93 Å"}, "lowest_mixture_of_other_formulas": [{"formula": "Ti2Rh5As", "space_group": "Pbam", "share_of_atoms": 0.485, "formation_energy_eV_per_atom": -0.81, "structure_is_from": "Alexandria"}, {"formula": "TiAs", "space_group": "P6_3/mmc", "share_of_atoms": 0.424, "formation_energy_eV_per_atom": -1.06, "structure_is_from": "the Materials Project"}, {"formula": "RhAs2", "space_group": "P2_1/c", "share_of_atoms": 0.091, "formation_energy_eV_per_atom": -0.568, "structure_is_from": "the Materials Project"}], "energy_above_that_mixture_meV_per_atom": -120}, "measured": ["Measured on TiAsRh (Pnma): volume 14.88 Å³/atom (diffraction)."], "notes_on_the_results": {"notes": ["Through its 6 As, Ti shares faces with 4 Rh, edges with 12 Ti, and corners with 6 Ti (Ti–As–Ti 180°) and 12 Rh. Through its 4 As, Rh shares faces with 4 Ti, and corners with 12 Ti and 12 Rh (Rh–As–Rh 109°).", "Another structure of this formula, a measured one (COD 1008991) in space group Pnma, lies 53 meV per atom above the crystal.", "The relaxed crystal is itself among the listed phases, one from OQMD.", "No moments survive from a start with parallel spins.", "The band gap is indirect, from Γ to X. The least direct gap lies at a point near k = (0.11, 0.11, 0). Here k is in the reciprocal axes of the conventional cell.", "At its size, the gap in r²SCAN is typically 20 to 40% too narrow, by our tests, and can be under half the real one."]}, "run_times": {"relaxation_and_ground_state": ["The learned potential PET-MAD, first guess at the structure, which DFT may not use (3 atoms): 9 s on 4 vCPUs (AMD EPYC).", "r²SCAN single point, 2 runs (3 atoms): 6 s (9×9×9 k-mesh) and 8 s (6×6×6 k-mesh, spin-polarised) on 4 vCPUs (AMD EPYC).", "r²SCAN relaxation (3 atoms, 6×6×6 k-mesh, 4 steps): 6 s on 4 vCPUs (AMD EPYC).", "r²SCAN single point with band energies, 3 runs (3 atoms, 6×6×6 k-mesh): from 6 s (bands at 24 k-points) to 7 s (bands at 46 k-points) on 4 vCPUs (AMD EPYC), summing to 19 s.", "Together these used 3.2 vCPU-minutes."]}}